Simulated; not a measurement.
{"formula": "K2LiCoF6", "space_group": "Immm", "property": "relaxed structure and formation energy", "method": {"name": "r²SCAN+U (U = 2.3 eV on Co)", "program": "dft", "known_error": "On oxides and halides with a U in our tests, it missed measured formation enthalpies by 0.03 eV per atom and volumes by 1% on average. Its competing phases and elements may have used any of our builds. Put on one zero, their energies agreed within 0.13 meV per atom in nine of ten, but about one magnetic run in fifty ended in another state."}, "notes": ["A learned potential took the relaxation's first steps, and DFT finished it. No distortion of lower symmetry was looked for, except any that an order of spins or orbitals brings, so the crystal may be unstable against one.", "The hull is built from a list of measured and predicted phases of these elements, in the same method. Most of those were relaxed by a learned potential and then loosely by DFT, which in a few left the potential's cell as it was.", "The energies of the metals with a U, and of O₂, F₂ and Cl₂, each have a shift that is fitted to measured formation enthalpies.", "In our tests on fluorides of Cr and Co, the method favoured the metal's higher valence by about 0.2 eV per metal atom, which bears on the energy above the hull.", "A label such as F1 counts that element's sites, in the structure's order.", "The formation energy is relative to bcc K, bcc Li, Co's fitted energy and F₂'s fitted energy.", "Our list of phases has no other structure of this formula, so none was compared.", "Its gap is called direct or indirect in the zone of the magnetic cell, which is twice as large as the crystal's primitive cell and folds its bands.", "In our tests on five chlorides and bromides, the gap in r²SCAN with a U was up to 1.5 eV too narrow. We have tested no fluoride, whose gap may be several eV too narrow.", "r²SCAN+U can choose the wrong magnetic order, or give one to a crystal that really has none.", "With a U, an order of the d orbitals can distort a crystal far more than it really does."], "caution": "Some of these results are doubtful; see the notes after them.", "structure": {"cell": {"a": 5.573, "b": 5.639, "c": 7.98}, "sites": [["K", "4i", 0, 0, 0.2506], ["Li", "2b", 0, 0.5, 0.5], ["Co", "2d", 0.5, 0, 0.5], ["F", "4j", 0.5, 0, 0.256], ["F", "8n", 0.2389, 0.2575, 0]], "relaxed_in": "r²SCAN+U (U = 2.3 eV on Co)", "before_relaxation": {"source": "a calculated one from the Materials Project", "space_group": "Fm-3m", "cell": {"a": 8.051}, "sites": [["K", "8c", 0.25, 0.25, 0.25], ["Li", "4a", 0, 0, 0], ["Co", "4b", 0.5, 0.5, 0.5], ["F", "24e", 0.2589, 0, 0]]}}, "values": {"formation_energy_eV_per_atom": -2.808, "energy_above_hull_meV_per_atom": 0, "band_gap_eV": 2.42, "gap_is_direct": false, "least_direct_gap_eV": 2.43, "density_g_per_cm3": 3.42, "volume_Å3_per_atom": 12.54, "magnetic_order": "antiferromagnetic", "kind_of_order_is_decided_in_this_method": true, "net_moment_μB_per_formula_unit": 0.0, "dimensions_of_bonding": 3, "is_polar": false, "nearest_neighbours_Å": {"Co–F": 1.91, "Li–F": 2.04, "K–F": 2.79}, "neighbours": {"K": "12 F (2 at 2.79, 4 at 2.81 and 6 at 2.82 Å) [KF₁₂ cuboctahedron]", "Li": "6 F (2 at 2.04 and 4 at 2.06 Å) [LiF₆ octahedron]", "Co": "6 F (4 at 1.91 and 2 at 1.95 Å) [CoF₆ octahedron]", "F1": "1 Co at 1.95 Å, 1 Li at 2.04 Å and 4 K (2 at 2.79 and 2 at 2.82 Å)", "F2": "1 Co at 1.91 Å, 1 Li at 2.06 Å and 4 K (2 at 2.81 and 2 at 2.82 Å)"}, "shortest_distances_of_other_pairs_Å": {"K–Co": 3.42, "K–Li": 3.43, "K–K": 3.96, "Li–Co": 3.96}, "lowest_mixture_of_other_formulas": [{"formula": "K2CoF5", "space_group": "C2/m", "share_of_atoms": 0.8, "formation_energy_eV_per_atom": -2.688, "structure_is_by_analogy": true}, {"formula": "LiF", "space_group": "Fm-3m", "share_of_atoms": 0.2, "formation_energy_eV_per_atom": -3.182, "structure_is_from": "the Materials Project"}], "energy_above_that_mixture_meV_per_atom": -21}, "notes_on_the_results": {"notes": ["The crystal's structure is within 0.1 Å of space group Fm-3m.", "The crystal's relaxation began in space group Fm-3m with 10 atoms in the primitive cell, and didn't keep that symmetry.", "Through its 6 F, Li shares corners with 6 Co. Through its 6 F, Co shares corners with 6 Li. That count leaves out K.", "Occupations of the d shells' natural orbitals, out of 1 for each spin, with U = 2.3 eV on Co: Co, majority 1.00 × 3, 0.99 × 2 and minority 1.00, 0.28, 0.24, 0.11, 0.10.", "The electrons with a U may settle in several states, and this is the lowest that a search found in this cell. The orbitals with a U have less symmetry than the starting structure, and the atoms were free to follow."]}, "run_times": {"relaxation_and_ground_state": ["r²SCAN+U single point, 2 runs (10 atoms, 4×4×4 k-mesh, spin-polarised): 17 to 18 s each on 4 vCPUs (Intel Xeon).", "r²SCAN+U search for the lowest filling of the orbitals, 3 runs (spin-polarised, light settings): from 23 s (20 atoms, 18 k-points) to 4.1 min (10 atoms, 3×3×3 k-mesh) on 4 vCPUs (Intel Xeon), summing to 5.0 min.", "r²SCAN+U single point, 14 runs: from 6 s (10 atoms, 4×4×4 k-mesh, light settings) to 53 s (20 atoms, 108 k-points, spin-polarised, light settings) on 4 vCPUs (Intel Xeon), summing to 4.7 min.", "r²SCAN+U relaxation, 3 runs (10 atoms, 4×4×4 k-mesh): from 11 s (5 steps) to 45 s (spin-polarised, 6 steps) on 4 vCPUs (Intel Xeon), summing to 73 s.", "r²SCAN+U relaxation, 4 runs (spin-polarised): from 15 s (20 atoms, 36 k-points, 5 steps) to 23 s (20 atoms, 36 k-points, 6 steps) on 16 vCPUs, summing to 74 s.", "r²SCAN+U single point with band energies, 3 runs (20 atoms, 150 k-points, spin-polarised): from 7 s (bands at 10 k-points) to 26 s (bands at 31 k-points) on 16 vCPUs, summing to 48 s.", "Together these used 79 vCPU-minutes."]}}